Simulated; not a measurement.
{"formula": "UO2Br2·3H2O", "space_group": "P2_1/c", "property": "orbital make-up of the electronic states", "method": {"name": "r²SCAN+rVV10, with Löwdin's projections of the states", "program": "our DFT code", "known_error": "In our tests on 61 crystals, our DFT code and VASP agreed within 0.05 eV on a centre and 1 point on a share nine times in ten, but another choice of orbitals often changes a share by 10 to 60% of itself, and typically moves a centre by 0.1 eV, or by 0.3 for an early metal's d and 0.7 for a metal's p."}, "notes": ["Our DFT code projects the states on free atoms' orbitals, made orthogonal by Löwdin's method, and our own script averages over energy, so counts and shares are approximate.", "A shell's centre is the mean energy of the middle 80% of its filled states, over all its element's atoms, and its marks are the means around their 10% and 90% points. Its count includes its share of the bonds, so a formally empty shell has one too.", "What a shell has below the lowest energy that is counted, as in the 2s bands of N, O and F, is left out, so its count can be short.", "Energies are from the valence-band top, and states are counted down to −12 eV. A shell may have gaps between its marks, so its centre is a mean and needn't be a level. Weight in a distant band can pull a mark far out, and the centre too.", "In reality the 5f states of U are much changed by spin–orbit coupling and by correlation, which are left out, so their figures are only a rough guide.", "The shares of the highest filled and the lowest empty state are means over any states that are degenerate with them. Those within 0.3 eV can differ, since a flatter band nearby can outweigh that state.", "The rest of the states lies in shells that aren't named, such as most elements' outer s, or in no orbital, as between the atoms. Most metals' empty p shells aren't projected on, so their neighbours' counts and shares take in part of that weight.", "The d shell of U is wide enough to take in part of the neighbours' states, so its weight in the filled states can be too high.", "These states are calculated without spin–orbit coupling, which would split Br 4p.", "The remaining notes are on the crystal's structure and ground state.", "Where empty 5f levels set the gap, that in r²SCAN+rVV10 can be far narrower than a hybrid functional's, and we haven't tested it against measurement.", "With spin–orbit coupling a gap in r²SCAN+rVV10 is usually too narrow, so it needn't be nearer the real one than the gap without."], "values": {"filled_shells": {"U 6d": {"electrons_per_atom": 1.7, "centre_eV": -3.48, "lower_mark_eV": -5.3, "upper_mark_eV": -1.5}, "U 5f": {"electrons_per_atom": 2.7, "centre_eV": -2.15, "lower_mark_eV": -3.8, "upper_mark_eV": -0.8}, "O 2p": {"electrons_per_atom": 4.7, "centre_eV": -3.9, "lower_mark_eV": -7.8, "upper_mark_eV": -1.7}, "H 1s": {"electrons_per_atom": 0.4, "centre_eV": -7.18, "lower_mark_eV": -8.0, "upper_mark_eV": -3.6}, "Br 4p": {"electrons_per_atom": 5.4, "centre_eV": -0.68, "lower_mark_eV": -1.7, "upper_mark_eV": -0.1}}, "shares_within_0.3_eV_of_the_valence_band_top_percent": {"Br 4p": 91, "O 2p": 5, "U 5f": 2, "H 1s": 1, "the rest": 1}, "shares_within_0.3_eV_of_the_conduction_band_bottom_percent": {"U 5f": 94, "Br 4p": 3, "O 2p": 2, "U 6d": 1, "the rest": 1}, "shares_of_the_highest_filled_state_percent": {"Br 4p": 91, "O 2p": 5, "U 5f": 2, "H 1s": 1, "the rest": 1}, "shares_of_the_lowest_empty_state_percent": {"U 5f": 98, "Br 4p": 1, "O 2p": 1}}, "structure": {"cell": {"a": 9.506, "b": 6.407, "c": 12.786, "beta": 91.19}, "sites": [["U", "4e", 0.244, 0.087, 0.4197], ["O", "4e", 0.0912, 0.2355, 0.4421], ["O", "4e", 0.1423, 0.7635, 0.9166], ["O", "4e", 0.2038, 0.5589, 0.0949], ["O", "4e", 0.3626, 0.2173, 0.0535], ["O", "4e", 0.4005, 0.5599, 0.9038], ["H", "4e", 0.0466, 0.7001, 0.3948], ["H", "4e", 0.2039, 0.6343, 0.383], ["H", "4e", 0.1642, 0.6964, 0.1072], ["H", "4e", 0.2523, 0.516, 0.1596], ["H", "4e", 0.3126, 0.1403, 0.1077], ["H", "4e", 0.4535, 0.2365, 0.5822], ["Br", "4e", 0.1369, 0.0185, 0.2071], ["Br", "4e", 0.3731, 0.0703, 0.8102]], "relaxed_in": "r²SCAN+rVV10", "starting_structure": "a calculated one from the Materials Project"}, "ground_state": {"method": "r²SCAN+rVV10", "program": "our DFT code", "energy_above_hull_meV_per_atom": 0, "magnetic_order": "none"}, "run_times": {"this_property": ["Our DFT code, r²SCAN+rVV10 single point with density of states (56 atoms, 36 k-points, 270-point k-mesh for the density of states): 95 s on 16 vCPUs (AMD EPYC)."]}}